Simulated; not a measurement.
{"material": "amorphous SiO₂/largely crystalline HfO₂ with an oxide layer of 75% Ti and 25% Lu", "family": "dipole layers between amorphous silica and largely crystalline hafnia", "design": {"dopant": "Ti", "codopant": "Lu", "share": 25}, "added_cations_1e14_per_cm2": {"Lu": 1.81, "Ti": 5.44}, "method": "Learned potentials made this structure. NEP89 quenched the two films, and PET-MAD relaxed them, and then, with every mass set to 25 u, melted the middle of the stack at 5000 K, held it at 3200 K for 4.5 ps, cooled it to 1400 K in 9 ps and then to 100 K, and relaxed it. r²SCAN at 500 eV (PAW, Γ point, dipole correction) then relaxed it for up to 12 steps, towards 0.12 eV/Å. Atoms tagged 0 stayed where the potentials put them, and those tagged 2 moved as one body. The undoped stacks' and crystalline oxides' values were calculated beforehand in the DFT code, with the same PAW files. A threshold shift is the vacuum step of a blank, which is the same stack with a layer of HfO₂, less this stack's.", "check_against_measurements": "This method missed its check: for six elements, differences between mean shifts were 0.32 V off, where 0.25 was allowed and predicting no change gives 0.44. That supports a large change's direction, and not its size. The other quantities are unchecked. No measured shift was compared for Lu. Measured with Ti alone, in other stacks: about +0.25 V for 1 nm of its oxide (Maeng et al., Applied Physics Letters 96, 082905, 2010).", "limits": "There is no silicon channel, gate metal or fixed charge, and the layer was put at the interface by hand. The potentials have no explicit long-range electrostatics. PET-MAD's energies favour large dipoles more than r²SCAN's do, so it probably exaggerates differences between layers. The slab's free faces can set its gap. The melt's height is fixed by an assumed volume for each oxide, which the added thickness mostly repeats.", "note": "This is one small glass. Its step scatters from glass to glass by 0.6 to 1.2 V, depending on the layer, so only the mean of many is a prediction. A state's shares are as the DFT code divides it among the atoms, and another division would give other shares.", "zero_of_the_shifts": "The blank only adds HfO₂ to HfO₂, which should shift nothing, yet its vacuum step lies 0.26 ± 0.05 V from that of the stack with no layer, for an unknown cause. So the zero of these shifts is unsure by about that much, and those from the blank were mostly more negative than the measured ones. This layer's mean shift is negative from the blank and positive from the stack with no layer, so the calculation doesn't show which way it moves a threshold.", "threshold_shift_of_all_cells_V": {"mean": -0.099, "standard_error": 0.064, "cells": 126, "mean_from_the_stack_with_no_layer": 0.167}, "r2SCAN": {"vacuum_step_hafnia_less_silica_eV": -1.428, "slab_gap_eV": 2.854, "highest_filled_state_shares": {"Si": 0.0, "O": 0.95, "Hf": 0.05, "Ti": 0.0, "Lu": 0.0}, "lowest_empty_state_shares": {"Si": 0.02, "O": 0.22, "Hf": 0.02, "Ti": 0.75, "Lu": 0.0}, "threshold_shift_V": -0.877, "largest_force_left_eV_per_angstrom": 0.075, "dopants": {"Lu": {"effective_coordination_number": 4.2, "oxygen_bond_angstrom": 2.181, "share_of_its_oxygens_on_Si": 0.56, "share_of_its_oxygens_on_Hf": 0.22}, "Ti": {"effective_coordination_number": 4.4, "oxygen_bond_angstrom": 1.87, "share_of_its_oxygens_on_Si": 0.54, "share_of_its_oxygens_on_Hf": 0.36}}, "Si_O_Si_bridges": 37, "oxygens_on_one_Si": 22, "O_O_bonds": 0}, "structure_from_the_learned_potentials": {"cell_angstrom": [10.5, 10.5, 29.0], "elements": "Si O Si Si Si O O Si O O Si O O O O O Si O Si O O O O Si O Si Si O O O O Si O O O Si Si Si O O O Si Si Si Si O Si O O O O O O Si O O Si O O O O O O O O O Si O O Si O O Hf Hf O O O O Hf O Hf O O O O O O O Hf O O O O Hf Hf O O O Hf Hf O O Hf Hf O O O Hf O O O O O O O Hf Hf O Hf O O O O O O O O Hf O Hf O Hf Hf O O Hf O Hf O Hf O Hf Hf O O O O O Ti Lu O Ti O Ti Ti O O Ti O O Lu O Ti O O O O", "tags": "00010100000110000111010101100011010000111011011010101100001101001110101121222121112211121121222212212221221122112221221111221112121121122122111111111111111111111111111", "positions_angstrom": [[4.517, 4.554, 6.153], [3.075, 4.313, 6.846], [4.161, 9.939, 6.17], [6.248, 7.3, 10.694], [8.043, 7.101, 6.235], [4.119, 0.457, 10.217], [4.951, 3.144, 5.496], [3.866, 0.668, 8.65], [1.1, 3.578, 8.513], [8.564, 9.489, 8.601], [5.426, 1.963, 6.513], [2.248, 7.254, 15.603], [2.239, 1.573, 14.404], [9.339, 2.092, 8.241], [1.422, 2.11, 6.405], [8.844, 5.83, 5.639], [1.598, 0.598, 6.986], [7.623, 2.855, 15.9], [1.926, 2.134, 12.853], [7.26, 0.742, 10.257], [9.036, 8.365, 6.297], [5.725, 2.266, 18.172], [6.899, 2.22, 7.079], [1.21, 7.721, 12.128], [2.257, 0.732, 8.464], [4.728, 3.376, 13.01], [7.744, 9.73, 9.958], [7.51, 6.721, 7.733], [4.508, 1.939, 7.867], [8.569, 0.456, 6.344], [8.686, 9.324, 11.219], [8.772, 7.968, 12.108], [5.689, 4.797, 7.259], [9.027, 4.8, 12.504], [2.621, 10.382, 5.95], [6.006, 6.187, 8.032], [9.541, 4.578, 6.354], [8.461, 1.982, 6.86], [4.933, 7.37, 11.628], [5.902, 6.115, 9.635], [6.474, 8.705, 9.938], [9.264, 9.726, 7.134], [3.715, 7.906, 15.799], [0.16, 4.833, 15.427], [1.624, 3.633, 6.96], [0.691, 3.154, 12.698], [9.175, 2.293, 15.681], [5.227, 0.574, 5.698], [4.526, 7.29, 17.076], [0.638, 4.596, 6.095], [1.821, 8.665, 10.975], [5.017, 7.252, 7.311], [8.637, 2.28, 12.549], [0.824, 7.674, 14.962], [9.304, 4.631, 7.988], [4.519, 5.859, 5.162], [5.155, 7.275, 5.684], [0.322, 10.137, 7.179], [4.739, 4.972, 13.273], [6.099, 3.143, 12.152], [6.736, 7.377, 5.301], [1.076, 8.481, 13.577], [4.384, 8.617, 5.263], [4.37, 9.854, 7.809], [10.199, 7.264, 11.78], [9.828, 3.425, 10.437], [9.714, 3.443, 12.042], [8.979, 3.137, 5.838], [1.638, 4.083, 15.433], [10.008, 3.449, 8.873], [3.642, 9.493, 16.103], [2.308, 6.535, 12.443], [3.687, 2.924, 22.318], [6.42, 6.432, 16.648], [8.93, 1.513, 21.833], [3.689, 1.552, 23.792], [1.939, 4.042, 22.016], [3.694, 2.615, 20.055], [0.188, 2.928, 22.314], [5.064, 2.589, 14.397], [5.437, 1.043, 19.795], [2.396, 5.135, 18.617], [5.435, 1.514, 21.832], [3.684, 6.812, 23.763], [7.186, 5.936, 15.0], [0.194, 8.017, 20.174], [5.664, 4.484, 16.933], [1.942, 9.299, 22.004], [8.962, 6.798, 19.662], [3.337, 2.852, 12.409], [7.187, 4.372, 23.837], [0.25, 2.648, 20.17], [3.684, 4.37, 23.838], [0.19, 8.182, 22.284], [5.435, 5.52, 23.402], [8.936, 4.039, 22.022], [10.283, 5.138, 16.945], [3.693, 9.608, 23.822], [8.94, 0.258, 23.41], [1.864, 6.741, 19.68], [5.435, 4.04, 22.026], [0.189, 4.372, 23.831], [7.19, 8.179, 22.289], [3.881, 3.829, 18.397], [0.186, 6.812, 23.756], [5.433, 6.767, 21.81], [0.13, 6.227, 14.62], [8.646, 9.373, 15.348], [5.444, 9.297, 22.007], [1.939, 6.772, 21.806], [9.242, 8.128, 18.231], [7.158, 2.718, 20.248], [7.184, 1.554, 23.794], [0.191, 9.61, 23.822], [0.189, 1.553, 23.783], [8.959, 1.453, 19.695], [3.691, 8.18, 22.286], [7.184, 6.812, 23.765], [6.897, 3.99, 18.657], [3.481, 7.924, 20.007], [1.671, 0.909, 11.858], [7.312, 0.247, 19.945], [8.931, 6.768, 21.807], [7.194, 9.609, 23.828], [8.875, 3.133, 18.481], [7.659, 5.869, 18.252], [1.671, 8.049, 18.165], [1.939, 5.52, 23.395], [1.896, 2.692, 18.145], [7.184, 2.926, 22.319], [0.146, 0.127, 19.948], [7.432, 9.284, 18.514], [8.937, 5.52, 23.397], [8.581, 8.445, 13.654], [7.372, 8.021, 20.079], [5.442, 0.258, 23.411], [1.943, 1.516, 21.831], [0.266, 3.936, 18.456], [8.939, 9.297, 22.005], [1.942, 0.258, 23.408], [5.461, 9.84, 18.47], [1.906, 1.3, 19.7], [3.489, 9.203, 18.4], [9.015, 0.806, 15.074], [9.024, 0.06, 18.024], [5.976, 0.67, 15.961], [10.408, 8.655, 15.878], [0.018, 5.467, 19.718], [5.766, 2.35, 16.201], [7.574, 4.3, 13.826], [1.804, 10.471, 18.094], [0.216, 9.34, 18.585], [6.291, 0.441, 13.068], [2.87, 10.134, 11.34], [1.966, 2.434, 16.088], [9.582, 3.711, 14.817], [5.278, 4.719, 19.449], [4.045, 6.634, 12.96], [4.577, 7.546, 14.472], [7.537, 7.002, 11.64], [4.502, 0.287, 14.412], [3.587, 0.119, 19.888], [7.058, 1.481, 11.936], [7.238, 8.468, 16.54], [3.68, 9.742, 12.807], [0.03, 2.262, 16.61], [3.738, 2.564, 16.586]]}, "structure_after_r2SCAN": {"cell_angstrom": [10.5, 10.5, 29.0], "elements": "Si O Si Si Si O O Si O O Si O O O O O Si O Si O O O O Si O Si Si O O O O Si O O O Si Si Si O O O Si Si Si Si O Si O O O O O O Si O O Si O O O O O O O O O Si O O Si O O Hf Hf O O O O Hf O Hf O O O O O O O Hf O O O O Hf Hf O O O Hf Hf O O Hf Hf O O O Hf O O O O O O O Hf Hf O Hf O O O O O O O O Hf O Hf O Hf Hf O O Hf O Hf O Hf O Hf Hf O O O O O Ti Lu O Ti O Ti Ti O O Ti O O Lu O Ti O O O O", "tags": "00010100000110000111010101100011010000111011011010101100001101001110101121222121112211121121222212212221221122112221221111221112121121122122111111111111111111111111111", "positions_angstrom": [[4.517, 4.554, 6.153], [3.075, 4.313, 6.846], [4.161, 9.939, 6.17], [6.186, 7.334, 10.689], [8.043, 7.101, 6.235], [4.087, 0.485, 10.227], [4.951, 3.144, 5.496], [3.866, 0.668, 8.65], [1.1, 3.578, 8.513], [8.564, 9.489, 8.601], [5.426, 1.963, 6.513], [2.098, 7.335, 15.717], [2.14, 1.666, 14.449], [9.339, 2.092, 8.241], [1.422, 2.11, 6.405], [8.844, 5.83, 5.639], [1.598, 0.598, 6.986], [7.492, 2.925, 16.045], [1.808, 2.236, 12.903], [7.188, 0.739, 10.253], [9.036, 8.365, 6.297], [5.589, 2.379, 18.26], [6.899, 2.22, 7.079], [1.129, 7.777, 12.188], [2.257, 0.732, 8.464], [4.627, 3.467, 13.036], [7.716, 9.742, 9.945], [7.51, 6.721, 7.733], [4.508, 1.939, 7.867], [8.569, 0.456, 6.344], [8.642, 9.332, 11.214], [8.688, 7.998, 12.132], [5.689, 4.797, 7.259], [8.834, 4.777, 12.502], [2.621, 10.382, 5.95], [6.006, 6.187, 8.032], [9.541, 4.578, 6.354], [8.461, 1.982, 6.86], [4.857, 7.461, 11.608], [5.866, 6.135, 9.638], [6.451, 8.711, 9.902], [9.264, 9.726, 7.134], [3.569, 7.999, 15.846], [0.005, 4.891, 15.479], [1.624, 3.633, 6.96], [0.528, 3.202, 12.777], [9.028, 2.359, 15.757], [5.227, 0.574, 5.698], [4.414, 7.385, 17.104], [0.638, 4.596, 6.095], [1.716, 8.738, 11.037], [5.017, 7.252, 7.311], [8.526, 2.244, 12.506], [0.692, 7.727, 15.019], [9.304, 4.631, 7.988], [4.519, 5.859, 5.162], [5.155, 7.275, 5.684], [0.322, 10.137, 7.179], [4.76, 5.072, 13.276], [5.941, 3.137, 12.128], [6.736, 7.377, 5.301], [0.992, 8.527, 13.639], [4.384, 8.617, 5.263], [4.37, 9.854, 7.809], [10.122, 7.282, 11.859], [9.805, 3.454, 10.444], [9.575, 3.444, 12.042], [8.979, 3.137, 5.838], [1.488, 4.156, 15.466], [10.008, 3.449, 8.873], [3.491, 9.588, 16.152], [2.247, 6.599, 12.484], [3.55, 3.065, 22.431], [6.318, 6.546, 16.738], [8.794, 1.654, 21.946], [3.552, 1.692, 23.905], [1.803, 4.183, 22.129], [3.552, 2.743, 20.146], [0.052, 3.068, 22.426], [4.958, 2.71, 14.439], [5.291, 1.182, 19.905], [2.254, 5.255, 18.754], [5.299, 1.654, 21.945], [3.548, 6.952, 23.876], [7.084, 6.018, 15.101], [0.054, 8.16, 20.292], [5.54, 4.598, 17.026], [1.805, 9.439, 22.117], [8.815, 6.955, 19.758], [3.187, 3.029, 12.486], [7.051, 4.513, 23.949], [0.126, 2.796, 20.279], [3.547, 4.51, 23.951], [0.054, 8.322, 22.397], [5.299, 5.661, 23.515], [8.799, 4.18, 22.134], [10.142, 5.196, 17.001], [3.557, 9.748, 23.935], [8.804, 0.398, 23.523], [1.723, 6.878, 19.792], [5.299, 4.18, 22.139], [0.053, 4.513, 23.944], [7.054, 8.319, 22.401], [3.752, 3.967, 18.481], [0.05, 6.952, 23.869], [5.296, 6.908, 21.923], [-0.005, 6.283, 14.667], [8.493, 9.423, 15.36], [5.308, 9.437, 22.12], [1.803, 6.912, 21.919], [9.114, 8.279, 18.335], [7.025, 2.86, 20.348], [7.048, 1.694, 23.906], [0.055, 9.75, 23.935], [0.053, 1.694, 23.896], [8.811, 1.592, 19.815], [3.555, 8.32, 22.399], [7.048, 6.953, 23.878], [6.775, 4.1, 18.732], [3.35, 8.055, 20.096], [1.61, 1.031, 11.869], [7.155, 0.385, 20.066], [8.795, 6.909, 21.92], [7.057, 9.749, 23.94], [8.765, 3.248, 18.583], [7.532, 5.989, 18.361], [1.517, 8.172, 18.279], [1.802, 5.661, 23.508], [1.753, 2.814, 18.219], [7.048, 3.066, 22.432], [0.022, 0.269, 20.082], [7.289, 9.446, 18.615], [8.8, 5.66, 23.51], [8.457, 8.498, 13.665], [7.236, 8.178, 20.172], [5.306, 0.398, 23.524], [1.807, 1.656, 21.944], [0.146, 4.082, 18.572], [8.803, 9.438, 22.118], [1.806, 0.398, 23.521], [5.319, 9.986, 18.555], [1.783, 1.446, 19.805], [3.356, 9.334, 18.507], [8.841, 0.873, 15.149], [8.876, 0.226, 18.18], [5.784, 0.784, 16.031], [10.235, 8.703, 15.896], [-0.126, 5.627, 19.795], [5.607, 2.465, 16.288], [7.403, 4.382, 13.889], [1.672, 10.599, 18.217], [0.084, 9.478, 18.735], [6.18, 0.494, 13.122], [2.77, 10.223, 11.34], [1.82, 2.526, 16.15], [9.407, 3.779, 14.878], [5.15, 4.825, 19.532], [3.986, 6.716, 12.96], [4.396, 7.666, 14.483], [7.448, 7.036, 11.671], [4.351, 0.389, 14.46], [3.452, 0.246, 19.996], [6.92, 1.495, 11.928], [7.133, 8.571, 16.631], [3.569, 9.863, 12.821], [-0.086, 2.315, 16.636], [3.597, 2.706, 16.663]]}, "run_times": ["melt and quench of 2 cells with the learned potential PET-MAD, 64 runs (167 atoms): 2,076 to 5,847 s each on 4 vCPUs (AMD EPYC, Intel Xeon).", "r²SCAN relaxation, 128 runs (167 atoms): 122 to 1,165 s each on 16 vCPUs (AMD EPYC, Intel Xeon).", "HSE06 single point, 4 runs (167 atoms): 754 to 1,381 s each on 16 vCPUs (Intel Xeon)."]}